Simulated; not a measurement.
{"formula": "Cu3Au", "space_group": "Pmmn", "property": "electric field gradients and quadrupole couplings", "method": {"name": "r²SCAN", "program": "dft", "known_error": "These runs use's own PAW data, which differ from the ground state's."}, "notes": ["The gradients are for atoms at rest. Vzz is the tensor's principal value of largest size. A coupling is the size of eQVzz/h, for the isotope's tabulated quadrupole moment Q (Stone, IAEA, INDC(NDS)-0833, 2021). A site's number counts its element's sites in the structure's order.", "Spin–orbit coupling is left out, which can move the gradients at and beside Au. In our tests it moved some heavy elements' by next to nothing, and Bi's in Bi₂Se₃ by over half."], "caution": "Some of these results are doubtful; see the notes after them.", "values": {"sites": {"Cu1": {"Vzz_1e21_V_per_m2": -0.77, "asymmetry": 0.97, "isotope": "63Cu", "quadrupole_coupling_size_MHz": 4.12, "highest_NQR_line_MHz": 2.36}, "Cu2": {"Vzz_1e21_V_per_m2": 0.59, "asymmetry": 0.5, "isotope": "63Cu", "quadrupole_coupling_size_MHz": 3.16, "highest_NQR_line_MHz": 1.64}, "Au": {"Vzz_1e21_V_per_m2": 2.07, "asymmetry": 0.07, "Vzz_axis": "along a", "isotope": "197Au", "quadrupole_coupling_size_MHz": 27.4, "highest_NQR_line_MHz": 13.7}}}, "structure": {"origin_choice": 2, "cell": {"a": 4.329, "b": 5.256, "c": 4.582}, "sites": [["Cu", "2a", 0.25, 0.25, 0.1798], ["Cu", "4e", 0.25, 0.0011, 0.6608], ["Au", "2b", 0.25, 0.75, 0.1624]], "relaxed_in": "r²SCAN", "starting_structure": "a calculated one from the Open Quantum Materials Database"}, "ground_state": {"method": "r²SCAN", "program": "dft", "energy_above_hull_meV_per_atom": 12, "magnetic_order": "none"}, "notes_on_the_results": {"notes": ["At Au, a coarser mesh of k-points changes the gradient by 8%.", "By Löwdin's projections in the DFT code, Au's d orbitals hold 9.75 electrons, and dxy + dx²−y² − (dxz + dyz)/2 − dz² is −0.01, with z along the axis of Vzz. These counts move charge from anions to cations, so they compare only between sites with like neighbours, and to about 0.03 electron. A positive imbalance makes Vzz more positive, but uneven p orbitals, which aren't counted, often outweigh it.", "The gradient at Au is less sure than the known error says. Those of linear gold(I) were 11 to 38% too small, and those of square-planar gold(III) up to 1.9 mm/s off, most of all where the measured one is near zero.", "At Cu1 and Cu2, a coarser mesh of k-points may change the gradient by up to a quarter, or by 0.04 × 10²¹ V/m² where it is small.", "Where the asymmetry is near 1, Vzz's sign and axis say little.", "The remaining notes are on the crystal's structure and ground state.", "The crystal lies 12 meV per atom above another structure of this formula, a measured one (COD 9013496) in space group Pm-3m."]}, "run_times": {"this_property": ["r²SCAN single point with electric field gradients (8 atoms, 3,718 k-points): 1.8 min on 4 vCPUs (Intel Xeon).", "r²SCAN single point with electric field gradients on a coarser k-mesh as a check (8 atoms, 1,760 k-points): 40 s on 4 vCPUs (Intel Xeon).", "r²SCAN single point (8 atoms, 864 k-points): 54 s on 4 vCPUs (Intel Xeon).", "Together these used 13 vCPU-minutes."]}}